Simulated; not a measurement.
{"formula": "AsS2", "space_group": "P2_1", "property": "effective masses", "method": {"name": "r²SCAN+rVV10 without spin–orbit coupling or phonons, as the bare bands' conductivity masses, averaged over each edge's carriers at 300 K", "program": "Our DFT code and BoltzTraP2 26.3.1", "known_error": "In our tests against HSE06 with spin–orbit coupling, r²SCAN's mean masses were 8% off for the electrons of 12 semiconductors and 13% off for the holes of nine, which were mostly too light."}, "notes": ["A carrier's mass is the harmonic mean over directions.", "The distance to the next band is the least at one k-point, among the states within 0.1 eV of the edge.", "The remaining notes are on the crystal's structure and ground state.", "The gap in r²SCAN+rVV10 is typically 20 to 30% too narrow, by our tests."], "caution": "The crystal's structure or ground state is in some doubt; see the notes after the results.", "structure": {"cell": {"a": 7.154, "b": 10.007, "c": 7.923, "beta": 106.17}, "sites": [["As", "2a", 0.0354, 0, 0.3759], ["As", "2a", 0.1107, 0.5092, 0.1562], ["As", "2a", 0.2676, 0.2839, 0.9375], ["As", "2a", 0.4055, 0.2906, 0.4684], ["S", "2a", 0.051, 0.2848, 0.6595], ["S", "2a", 0.0532, 0.2877, 0.1117], ["S", "2a", 0.237, 0.9742, 0.6591], ["S", "2a", 0.2692, 0.0007, 0.2194], ["S", "2a", 0.3186, 0.5055, 0.9783], ["S", "2a", 0.3191, 0.5065, 0.4359], ["S", "2a", 0.3616, 0.7884, 0.6858], ["S", "2a", 0.3956, 0.8155, 0.2457]], "relaxed_in": "r²SCAN+rVV10", "starting_structure": "a calculated one from the Materials Project"}, "values": {"electron_mass_mₑ": 0.66, "electron_masses_by_direction_mₑ": {"along b": 0.3, "at 23° from the normal to the bc plane": 1.5, "at 23° from c": 2.0}, "electron_density_of_states_mass_mₑ": 0.92, "effective_density_of_conduction_states_at_300_K_per_cm3": 2.2e+19, "conduction_bottom_at": "Γ", "distance_to_the_next_conduction_band_eV": 0.35, "hole_mass_mₑ": 0.96, "hole_masses_by_direction_mₑ": {"along b": 0.49, "at 14° from the normal to the ab plane": 1.4, "at 14° from a": 3.2}, "hole_density_of_states_mass_mₑ": 1.3, "effective_density_of_valence_states_at_300_K_per_cm3": 3.6e+19, "valence_top_at": "Γ", "distance_to_the_next_valence_band_eV": 0.16}, "ground_state": {"method": "r²SCAN+rVV10", "program": "our DFT code", "energy_above_hull_meV_per_atom": 19, "magnetic_order": "none"}, "notes_on_the_results": {"notes": ["The remaining notes are on the crystal's structure and ground state.", "Only estimates put some other structures of this formula higher, so one may still be lower. They rest partly on a stored DFT result in ABINIT's r²SCAN, shifted by a fit to the scale of our DFT code's r²SCAN+rVV10, and partly on a structure that a learned potential relaxed, and DFT didn't."]}, "run_times": {"this_property": ["Our DFT code, r²SCAN+rVV10 single point with band energies, 6 runs (24 atoms, 20 k-points): from 37 s (bands at 37 k-points) to 4.2 min (bands at 320 k-points) on 16 vCPUs, summing to 14 min.", "BoltzTraP2, band interpolation and Boltzmann transport (24 atoms, 6 bands, 499 irreducible k-points): 16 s on 4 vCPUs (AMD EPYC).", "Together these used 3.7 vCPU-hours."]}}